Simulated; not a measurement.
{"fragment": "CHCCH", "formula": "C3H2", "face": "Ir(100)", "about": "Part of a network of reactions for the thermal atomic layer deposition of Ir on itself. The slab was cut from the crystal at rev-vdW-DF2's lattice (a = 3.859 Å), and is 7.7 Å thick, with its lowest 60% of atoms held. In rev-vdW-DF2 its surface energy is 22% above that of the lowest face that was tried, (111). In rev-vdW-DF2's tests of this slab with Cl, CO and an adatom, a finer k-mesh than the energies' moved an energy of adsorption by up to 0.009 eV (0.5%), a wider cell (where the site was the same) by 0.02 eV (0.9%), and more held layers by 0.06 eV (3.3%), where the percentages are of those energies' mean size. This face is as it was cut. A real clean Ir(100) takes on a denser, nearly hexagonal top layer, which many adsorbates undo, and which wasn't calculated.", "method": "Plane-wave PAW DFT. rev-vdW-DF2 made the structures and vibrations, from starts that learned potentials proposed, and r²SCAN+rVV10, optB88-vdW and RPBE are single points on those structures. optB88-vdW is close kin to rev-vdW-DF2, so their agreement shows little, and RPBE has no dispersion, so it binds large fragments too weakly. A star marks what is adsorbed. Each fragment is alone in its cell on a clean face, where a film that grows is crowded and rough. Energies are electronic, with no zero-point energy unless they say so. The slab is Ir80, with its lowest 48 atoms held, in a cell of 1.19 nm² by 22.5 Å, with a dipole correction. Its k-mesh is 2×2 shifted for structures and 3×3 shifted for energies, which are extrapolated from a Gaussian smearing of 0.2 eV. Each energy had a search for lower electronic states. rev-vdW-DF2's also tested for a magnet, and the other methods have spin only where it found one. Free molecules and solids were relaxed in rev-vdW-DF2 too, in cells and meshes of their own, and each method has one cutoff for them and the slab. Atoms count as bonded within 1.22 times the sum of their covalent radii plus 0.1 Å, and hollows of different stacking aren't told apart. Wavenumbers are with the slab held still, so by the reduced mass the stretch of a bond to one of its atoms is too low, by up to about half where that atom is much the lighter.", "search": "The learned potential PET-MAD relaxed 112 starts, which were made by docking it at random sites. It then tried 64 changes to the lowest. Another learned potential relaxed 144 more starts. DFT relaxed 2 of the proposed structures.", "known_errors": ["Against 9 binding energies of H, O and small molecules on Ru, Rh and Ir, derived from measurements, the mean absolute error was 0.33 eV (29% of the mean size) in rev-vdW-DF2, 0.49 (43%) in r²SCAN+rVV10, 0.33 (29%) in optB88-vdW and 0.29 (25%) in RPBE. In rev-vdW-DF2, all of them were too strong. RPBE's error is mostly that of NH₃ and two alkanes, which it binds too weakly or not at all. In rev-vdW-DF2, 7 differences between them of over 0.2 eV (0.61 on average) were 25% off, and 100% had the right sign. So rev-vdW-DF2 missed our pass mark (0.2 eV and 25%, with differences under 50% off and 85% right in sign). Trends between faces are barely tested. No measured case had a halogen, a precursor or a large ligand, or was on Mo or a compound.", "A random 75 early fragments were searched again, about three times as hard and from another seed. In rev-vdW-DF2 that found a state over 0.1 eV lower (3% of a mean formation energy) in 6 of them, by at most 0.8 eV. The larger ones among them had had about 50 to 65 starts on PET-MAD, where later ones have 112."], "first_starts_that_became_something_else_on_PET-MAD": {"CHCC* + H*": 5}, "formation_energy_eV": {"reaction": "3 CH4(g) → CHCCH* + 5 H2(g)", "rev-vdW-DF2": 2.6, "r²SCAN+rVV10": 2.81, "optB88-vdW": 2.74, "RPBE": 3.69, "range": "1.09 eV, 37% of their mean size (0.21 eV without RPBE)", "signs": "agree"}, "in_rev-vdW-DF2": {"bonded": "C to 2 Ir (×3)", "bonds_to_the_slab_Å": {"C1–Ir(s)": [2.12, 2.12], "C3–Ir(s)": [2.19, 2.19], "C4–Ir(s)": [2.09, 2.09]}, "own_bonds_Å": {"C1–H2": 1.09, "C1–C3": 1.35, "C3–C4": 1.41, "C4–H5": 1.09}, "bader_charge_e": -0.39, "bader_charges_e": {"C1": -0.17, "H2": 0.13, "C3": -0.27, "C4": -0.18, "H5": 0.1}, "work_function_eV": {"clean": 5.81, "with_it": 5.28}, "d_band_centre_of_the_bonded_atoms_when_clean_eV": -2.02, "largest_move_of_a_slab_atom_Å": 0.16, "wavenumbers_cm-1": "181 281 336 377 403 470 578 726 742 876 920 1041 1568 3035 3132", "structure_Å": "C1 0.00 0.00 1.72; H2 0.00 -0.68 2.57; C3 0.00 1.34 1.49; C4 0.00 2.74 1.57; H5 0.00 3.28 2.52; Ir(s) -1.39 0.30 0.14; Ir(s) 1.39 0.30 0.14; Ir(s) -1.39 3.13 0.06; Ir(s) 1.39 3.13 0.06"}, "run_times": ["a search for a fragment's poses with the learned potential PET-MAD (85 atoms): 716 s on 16 vCPUs (Intel Xeon).", "relaxations with a learned potential, and not DFT (85 atoms): 11 s on one shared H100.", "rev-vdW-DF2 relaxation of a slab, 3 runs (80 to 85 atoms): 58 to 217 s each on 16 vCPUs (AMD EPYC, Intel Xeon).", "rev-vdW-DF2 single point on a slab, with a search for lower electronic states, 3 runs (80 to 85 atoms): 42 to 414 s each on 16 vCPUs (AMD EPYC, Intel Xeon).", "r²SCAN+rVV10 single point on a slab, with a search for lower electronic states, 2 runs (80 to 85 atoms): 184 to 276 s each on 16 vCPUs (AMD EPYC, Intel Xeon).", "optB88-vdW single point on a slab, with a search for lower electronic states, 2 runs (80 to 85 atoms): 99 to 147 s each on 16 vCPUs (Intel Xeon).", "RPBE single point on a slab, with a search for lower electronic states, 2 runs (80 to 85 atoms): 84 to 136 s each on 16 vCPUs (Intel Xeon).", "rev-vdW-DF2 force constants of an adsorbate by finite differences in the DFT code (85 atoms): 491 s on 16 vCPUs (AMD EPYC)."]}